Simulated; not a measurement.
{"formula": "RhAu6Zn12", "space_group": "R-3m", "property": "plasma frequency and Fermi velocity", "method": {"name": "r²SCAN", "program": "The DFT code and BoltzTraP2 26.3.1", "known_error": "In our tests on 28 metals, its plasma frequencies missed the measured ones by 13% in the median and were mostly too high, most of all in the magnets Fe and FeSn, at 1.7 and 2.6 times the measured."}, "notes": ["BoltzTraP2 interpolated the bands from 4102 irreducible k-points. The sums over the Fermi surface are at 300 K, without spin–orbit coupling. The plasma frequency is Drude's, unscreened. All electrons are taken to have one mean free path λ, which isn't calculated. Correlations that make electrons heavier are left out."], "values": {"plasma_frequency_eV": 4.69, "rms_fermi_velocity_1e5_m_per_s": 8.6, "resistivity_times_mean_free_path_1e-16_ohm_m2": 20.8, "lowest_plasma_frequency_eV": 3.66, "highest_plasma_frequency_eV": 6.25, "resistivity_times_mean_free_path_along_best_axis_1e-16_ohm_m2": 12.8, "resistivity_times_mean_free_path_along_worst_axis_1e-16_ohm_m2": 30.4}, "structure": {"cell": {"a": 10.051, "c": 10.509}, "sites": [["Rh", "3a", 0, 0, 0], ["Au", "18h", 0.1596, 0.8404, 0.0575], ["Zn", "18h", 0.0917, 0.9083, 0.8147], ["Zn", "18h", 0.099, 0.901, 0.392]], "relaxed_in": "r²SCAN", "starting_structure": "a calculated one from the Alexandria database"}, "ground_state": {"method": "r²SCAN", "program": "dft", "energy_above_hull_meV_per_atom": 91, "magnetic_order": "none"}, "notes_on_the_results": {"notes": ["The plasma frequency is 3.66 eV in the ab plane and 6.25 along c, with a root mean square of 4.69. On their own k-mesh, these sums have 0.18 states per eV and atom at the Fermi level.", "The resistivity times λ is 30.4 × 10⁻¹⁶ Ω m² in the ab plane and 12.8 along c, with a harmonic mean of 20.8."]}, "run_times": {"this_property": ["r²SCAN single point with band energies, 16 runs (19 atoms, 160 k-points): from 7 s (bands at 38 k-points) to 6.7 min (bands at 820 k-points) on 16 vCPUs, summing to 19 min.", "BoltzTraP2, band interpolation and Boltzmann transport, 5 runs (19 atoms, 10 bands): from 8 s (38 irreducible k-points) to 20 s (1,430 irreducible k-points) on 4 vCPUs (AMD EPYC), summing to 62 s.", "BoltzTraP2, band interpolation and Boltzmann transport (19 atoms, 10 bands, 4,102 irreducible k-points): 63 s on 32 vCPUs (AMD EPYC).", "Together these used 5.7 vCPU-hours."]}}